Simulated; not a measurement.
{"material": "amorphous Si₇₉Ca₂₁ oxide", "nominal_atomic_percent": {"Ca": 7.53, "O": 64.16, "Si": 28.32}, "how_its_cells_were_made": "The learned potential PET-MAD-S 1.6 cooled 6 melts of about 99 atoms (starting temperature 3800 to 4400 K) at 83 to 96 K/ps, with its pressure corrected to DFT's, to 45% of their starting temperature, and then to 300 K in a few ps. VASP, in r²SCAN+rVV10 without spin, then relaxed each glass's atoms and volume at 0 K. Springs kept the hot anions from pairing. So fast a quench leaves more disorder than a real glass has, and the composition may really crystallise or unmix.", "cell": "Number 3 of 6. One cell's values scatter about the glass's.", "atoms_in_the_cell": {"Ca": 7, "O": 63, "Si": 28}, "structure": {"method": "A learned potential's quench, last relaxed in r²SCAN+rVV10 by our DFT code.", "cubic_cell_side_angstrom": 11.269, "positions_angstrom": {"Ca": [[4.41, 9.23, 5.09], [8.45, 0.85, 9.6], [10.15, 2.1, 6.01], [11.02, 5.96, 8.74], [8.74, 1.4, 2.24], [4.27, 5.32, 4.33], [0.27, 4.98, 5.37]], "O": [[7.14, 0.1, 1.5], [1.98, 10.4, 0.94], [9.81, 0.67, 4.27], [5.14, 4.84, 9.1], [3.44, 6.31, 2.13], [5.77, 9.69, 3.14], [10.15, 4.4, 7.29], [5.5, 4.93, 2.02], [2.13, 8.57, 5.54], [11.08, 7.89, 4.48], [10.32, 7.19, 0.46], [7.45, 3.94, 0.49], [9.76, 10.78, 8.55], [10.82, 8.44, 9.43], [9.74, 3.76, 4.43], [1.12, 10.6, 8.92], [4.93, 0.83, 2.9], [8.89, 8.77, 5.59], [3.13, 3.89, 7.49], [4.36, 3.19, 4.14], [1.13, 2.74, 6.12], [4.55, 6.21, 11.11], [5.87, 0.44, 7.69], [1.93, 8.17, 2.96], [2.08, 5.79, 4.23], [5.86, 7.51, 1.66], [7.58, 4.82, 7.72], [0.65, 0.94, 10.88], [10.07, 4.58, 0.83], [5.31, 7.45, 4.22], [9.77, 9.47, 3.2], [7.87, 7.95, 3.34], [8.32, 8.21, 8.14], [6.5, 9.42, 6.61], [4.23, 9.69, 7.81], [8.07, 4.99, 2.69], [9.18, 2.14, 0.05], [11.03, 0.32, 2.08], [3.55, 1.43, 6.65], [5.89, 1.39, 5.23], [0.08, 9.19, 7.03], [5.22, 5.24, 6.52], [0.77, 5.54, 10.57], [3.42, 9.08, 10.36], [0.75, 5.93, 1.97], [4.66, 10.5, 0.88], [5.57, 2.89, 7.48], [2.16, 8.17, 8.18], [8.52, 8.78, 10.72], [7.07, 6.97, 6.29], [6.5, 9.66, 9.28], [3.14, 0.39, 10.23], [6.76, 6.98, 9.87], [9.12, 4.34, 9.7], [9.36, 6.37, 4.49], [6.71, 2.74, 2.88], [8.67, 2.32, 7.93], [0.82, 10.35, 4.11], [7.32, 4.68, 5.07], [10.73, 9.88, 0.28], [0.73, 6.57, 6.85], [4.51, 7.33, 8.71], [1.75, 1.9, 8.56]], "Si": [[6.91, 4.13, 2.01], [4.69, 4.21, 7.69], [6.31, 8.1, 3.12], [1.66, 0.7, 9.61], [10.13, 8.54, 10.92], [1.11, 8.77, 4.22], [11.19, 5.77, 0.59], [0.49, 11.04, 0.74], [11.0, 9.83, 8.48], [5.79, 10.13, 7.9], [8.88, 3.89, 8.12], [2.32, 2.47, 7.12], [3.52, 8.59, 8.84], [4.85, 6.29, 1.39], [9.38, 8.08, 4.15], [5.41, 2.1, 3.79], [1.23, 8.05, 6.86], [8.7, 4.93, 4.18], [9.01, 3.73, 11.21], [10.63, 10.81, 3.51], [5.28, 6.32, 9.7], [7.78, 8.35, 6.62], [6.87, 5.41, 6.42], [5.19, 1.55, 6.69], [1.98, 6.52, 2.82], [7.52, 8.37, 9.54], [5.72, 10.95, 2.04], [3.32, 10.42, 0.02]]}}, "density": {"method": "The volume that VASP's r²SCAN+rVV10 gave after the learned potential's quench.", "known_error": "It was 4% from the measured density (root mean square) in 45 oxide glasses and dense films.", "g_per_cm3": 2.41}, "thermal_conductivity": {"method": "Calculated by the harmonic theory of Allen and Feldman, in r²SCAN+rVV10 without spin, by our plane-wave PAW DFT code. That relaxed the cell's atoms again at its volume, to 0.003 eV/Å, and found its force constants by perturbation theory, at 500 eV and Γ. They were interpolated to 4×4×4 wavevectors, with the long-ranged forces of the Born charges. A mode's diffusivity sums its couplings to the others by the heat flux, and we gave that sum's delta function a Gaussian's standard deviation of 1.5 meV, which is four spacings of the lower half of the modes. The modes have Bose–Einstein statistics, and the structure is frozen at every temperature. Anharmonicity, the long free paths of sound waves, any electrons' heat and a film's interfaces are left out.", "known_error": "It usually reads low, and it failed its check on films. For about 55 bulk oxide glasses at room temperature, it gave a median 0.8 of the measured value, and 0.65 to 1.1 for eight in ten. About a quarter of those were measured as diffusivities, which we multiplied by our own heat capacities. For 19 oxide and nitride films the median was 0.8 too, but that range was 0.5 to 1.6, and it predicted the changes between one laboratory's films no better than assuming none. In–Zn and In–Ga–Zn oxides read 0.45 to 0.75, and no oxide of Hf or Zr could be checked. Other temperatures are nearly unchecked, and the cold values can be much lower still, as Si₃N₄'s was at 100 K.", "at_300_k_w_per_m_k": 0.866, "along_x_y_and_z_at_300_k_w_per_m_k": [0.909, 0.773, 0.915], "by_temperature_w_per_m_k": {"100 K": 0.45, "150 K": 0.612, "200 K": 0.724, "250 K": 0.805, "300 K": 0.866, "400 K": 0.949, "500 K": 1.0, "600 K": 1.04}}, "dielectric_response": {"method": "Perturbation theory in r²SCAN+rVV10 by our DFT code, on a shifted 2×2×2 mesh, with the ions' part from the harmonic modes at Γ. One soft mode can dominate that part in a cell.", "known_error": "These weren't themselves checked against measurements. In 356 oxide cells both constants were a median 2% above those of a method in VASP, whose static constant erred by about 25% against measured oxides. That one was 1.6 to 1.8 times too high for five of nine films with much La or Zr, and only 0.4 to 0.6 of the four highest measured constants, those of Nb₂O₅, SrTa₂O₆, LaLuO₃ and a bismuth borate.", "electronic_dielectric_constant": 2.32, "static_dielectric_constant": 5.61, "mean_born_charges_e": {"Ca": 2.32, "O": -1.66, "Si": 3.16}}, "run_times": ["r²SCAN+rVV10 relaxation, perturbation theory with a field and Allen–Feldman sums in our DFT code (98 atoms): 353 s on 16 vCPUs (AMD EPYC)."]}